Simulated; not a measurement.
{"formula": "SmNbO4", "space_group": "C2/c", "property": "electronic permittivity and Born charges", "method": {"name": "HSE06 perturbation theory, with the ions held, on the structure from r²SCAN", "program": "our DFT code", "known_error": "In our tests of HSE06 on 19 crystals without moments, the electronic permittivity was typically 2% from the measured one, and at worst 35% too low, but no tested crystal had 4f in the core."}, "notes": ["The indices and the reflectance, at normal incidence, hold well below the gap and above the vibrations, and the polarisability is by Clausius and Mossotti's relation. A single permittivity is a mean over directions, and the single index and the reflectance follow from the mean electronic permittivity. The principal indices are listed lowest first, and the birefringence is their spread.", "Tensors have x along a and y in the plane of a and b, and a Born tensor is that of the atom at its site's listed position, with a row for each direction of the field. An element's sites are numbered in the structure's order.", "The structure's stability wasn't tested in HSE06.", "The remaining notes are on the crystal's structure and ground state.", "Sm is calculated as trivalent, with its 4f electrons held in the core, so their moment and levels are left out. Its PAW file is pslibrary's, regenerated with an added f projector that was set by agreement with VASP.", "Sm's empty 4f level may really lie below the conduction band, and narrow the gap.", "The gap in r²SCAN is usually too narrow, unless a real 4f level lies inside it."], "structure": {"cell": {"a": 7.204, "b": 11.203, "c": 5.151, "beta": 131.66}, "sites": [["Sm", "4e", 0, 0.1285, 0.25], ["Nb", "4e", 0, 0.6075, 0.25], ["O", "8f", 0.1553, 0.2916, 0.6604], ["O", "8f", 0.2437, 0.4671, 0.1927]], "relaxed_in": "r²SCAN", "starting_structure": "a calculated one from the Materials Project"}, "values": {"electronic_permittivity": 4.22, "refractive_index": 2.06, "principal_refractive_indices": [2.015, 2.036, 2.113], "birefringence": 0.098, "reflectance_below_the_gap": 0.119, "electronic_polarisability_Å3_per_formula_unit": 9.6, "electronic_permittivity_tensor": [[4.34, 0, -0.16], [0, 4.06, 0], [-0.16, 0, 4.27]], "born_charges_e": [{"site": "Sm", "mean": 4.33, "tensor": [[4.55, 0, -0.06], [0, 4.02, 0], [0.39, 0, 4.42]]}, {"site": "Nb", "mean": 5.44, "tensor": [[5.63, 0, -0.5], [0, 5.2, 0], [-1.01, 0, 5.49]]}, {"site": "O1", "mean": -2.43, "tensor": [[-3.32, 1.02, 0.37], [0.97, -2.48, -0.54], [0.41, -0.47, -1.49]]}, {"site": "O2", "mean": -2.46, "tensor": [[-1.77, 0.02, -0.09], [-0.08, -2.14, -0.69], [-0.11, -0.71, -3.47]]}]}, "ground_state": {"method": "r²SCAN", "program": "our DFT code", "energy_above_hull_meV_per_atom": 0, "magnetic_order_without_4f_moments": "none"}, "notes_on_the_results": {"notes": ["The field's first k-mesh was too coarse, so HSE06's response is from a finer one."]}, "run_times": {"this_property": ["Our DFT code, HSE06 single point (12 atoms, 16 k-points): 25 s on 16 vCPUs (AMD EPYC).", "Our DFT code, HSE06 DFPT permittivity and Born charges with their ground state, 2 runs (12 atoms): 4.0 min (16 k-points) and 7.3 min (60 k-points) on 16 vCPUs (AMD EPYC).", "Together these used 3.1 vCPU-hours."]}}